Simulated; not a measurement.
{"formula": "YMnGe", "space_group": "Pnma", "property": "surface energy and work function", "of": {"face": "(0 0 1)", "termination": "half a plane of Mn, with half a plane of Mn at 0.94 Å and Ge at 1.45 Å beneath it as cut"}, "method": {"name": "r²SCAN on a slab", "program": "dft", "known_error": "In our r²SCAN tests on four faces of Fe and Ni, work functions were 0.25 to 1.0 eV too low, and Fe's mean surface energy matched measurement; other magnets' are untested."}, "notes": ["The slab was started in the crystal's magnetic order, and no other was tried at the face.", "The surface stress is rough: in our test on one face of a metal, it went from 0.8 to 1.9 N/m with the mesh and the thickness.", "The moments are sizes, for each element's outermost atoms, however deep those lie. Each is within a sphere whose radius is about 0.4 of its atom's shortest bond, so a change in that bond at the face changes the value by that alone.", "The cut isn't flat, but goes round some atoms.", "The cut breaks 20.4 Y–Mn (3.23 to 3.35 Å), 13.6 Mn–Ge (2.61 to 2.80 Å), 6.8 Y–Ge (3.00 Å) and 6.8 Y–Y (3.57 Å) bonds per nm², for the two new faces together.", "The slab is bare and stoichiometric. A learned potential (PET-OMat) chose its cut and starting positions, from which r²SCAN relaxed it. A reconstruction may have been missed, and no other thickness was tried.", "The remaining notes are on the crystal's structure and ground state.", "A real form can lie above another if it is made at high pressure or temperature. DFT can also misrank two forms, as r²SCAN puts rutile above anatase, and hcp Co above bcc.", "A non-collinear magnetic order, of which none was calculated, may be lower.", "r²SCAN can give a metal moments that are too large, or that the real one lacks, and can choose the wrong order.", "r²SCAN's large moments on Mn made several metals' volumes over 5% too large in our tests."], "caution": "The crystal's structure or ground state is in some doubt; see the notes after the results.", "values": {"surface_energy_J_per_m2": 1.41, "work_function_eV": 3.67, "tensile_surface_stress_averaged_over_directions_N_per_m": 0.3, "outer_atoms_move_out_from_slab_middle_A": {"Mn": -0.25}, "moment_within_spheres_of_topmost_atoms_μB": {"Mn": 4.2}, "their_moment_within_spheres_in_the_crystal_μB": {"Mn": 3.84}}, "structure": {"cell": {"a": 7.102, "b": 4.136, "c": 8.177}, "sites": [["Y", "4c", 0.0235, 0.25, 0.1753], ["Mn", "4c", 0.1389, 0.25, 0.5582], ["Ge", "4c", 0.2742, 0.25, 0.8797]], "relaxed_in": "r²SCAN", "starting_structure": "a measured one from the Crystallography Open Database", "slab": {"atoms": 48, "thickness_A": 16.4, "surface_cell": {"a": 4.14, "b": 14.2, "gamma": 90.0}}}, "ground_state": {"method": "r²SCAN", "program": "dft", "energy_above_hull_meV_per_atom": 12, "magnetic_order": "antiferromagnetic"}, "notes_on_the_results": {"notes": ["The remaining notes are on the crystal's structure and ground state.", "The crystal lies 12 meV per atom above another structure of this formula, one built by analogy with a form of YMnSi, in space group P4/nmm.", "In its magnetic order, a distortion strains the crystal by up to 0.3% and shifts atoms by up to 0.01 Å, which is averaged out in the structure that is given."]}, "run_times": {"this_property": ["The learned potential PET-OMat, first guess at the structure, which DFT may not use (24 atoms): 9 s on 4 vCPUs (AMD EPYC).", "The learned potential PET-OMat, screening and relaxations of candidate slabs, 3 runs (at most 96 atoms): from 75 s (1 face) to 3.0 min (12 faces) on 16 vCPUs (AMD EPYC), summing to 5.6 min.", "r²SCAN relaxation in a fixed cell, 3 runs (spin-polarised, cell with vacuum): from 82 s (24 atoms, 36 k-points, 5 steps) to 3.4 min (48 atoms, 27 k-points, 6 steps) on 16 vCPUs (AMD EPYC), summing to 6.9 min.", "r²SCAN single point, 6 runs (spin-polarised): from 90 s (24 atoms, 448 k-points) to 4.4 min (48 atoms, 56 k-points, cell with vacuum) on 16 vCPUs (AMD EPYC), summing to 14 min.", "Together these used 7.1 vCPU-hours.", "These runs were for 3 cuts of its faces together."]}}